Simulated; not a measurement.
{"series": "Gases splitting across Si–O in amorphous Na₂Si₂O₅", "what_changes": "the gas", "about": "These values are gathered from the members' own records, and the series may have further members that aren't given here. A pair of members is compared in the methods that have both. The methods disagree on it if two put it in opposite orders, each by more than any stated margin, and it's otherwise too close to tell if one is within that margin. Signs are counted likewise. A percentage is null where the mean size is within the margin. Agreement between methods doesn't show that they're right.", "quantities": [{"quantity": "the lowest energy of reaction, in eV", "methods_and_checks": ["Plane-wave PAW DFT in VASP 6.6.1, at Γ, in periodic amorphous cells with no surface, which a learned potential quenched or annealed and DFT relaxed. The learned potential PET-MAD searched the bonds, and r²SCAN+rVV10 repeated a few. The other methods are single points at its structures. A molecule H–Y splits across a bond M–X, to give M–Y and X–H. It reacts, with no second one to help it, and energies have no zero-point term. A top is a path's highest saddle, and its barrier counts from the lowest minimum found before it, inside the film. A lowest value is among the few bonds that DFT repeated, and a typical one is a mean over about three near the potential's median. Energies over the free gas include the strain of making room in a cell of fixed volume, which a surface would spare, and which can outweigh the bonds' own energies in a dense film or for a large molecule. At a metal, Y usually ends among several cations, of which M is only one and needn't be the nearest, so a film's different bonds can give much the same products. In a silicate X may have no second Si, so that the reaction there cuts no bridge between two Si. These reactions missed our thin check against measurements: the lowest energies of reaction were about 1.1 eV (530%) too low, the measured ones lay between our lowest and typical ones, and one of three orders was wrong. In small molecules all four functionals put such tops about 0.2 eV (15%) under CCSD(T)'s, so their agreement doesn't bound the error. A typical value is also unsure by about 0.2 eV (11 to 27%), from the choice of bonds. In films with a metal, a harder search moved values by up to 0.4 eV (about half their size), and a large molecule's typical ones by far more."], "members": [{"member": "H₂O", "r²SCAN+rVV10": -1.45, "r²SCAN": -1.24, "rev-vdW-DF2": -1.21, "PBE0-D3(BJ)": -1.34}, {"member": "HF", "note": "M and X stay bonded.", "r²SCAN+rVV10": -1.46, "r²SCAN": -1.31, "rev-vdW-DF2": -1.3, "PBE0-D3(BJ)": -1.34}], "agreement": {"margin": 0.1, "all methods": {"on_each_member's_sign": {"agree": 2, "disagree": 0}, "on_each_pair's_order": {"agree": 0, "disagree": 0, "too_close_to_tell": 1}}, "r²SCAN against r²SCAN+rVV10": {"on_each_member's_sign": {"agree": 2, "disagree": 0}, "on_each_pair's_order": {"agree": 0, "disagree": 0, "too_close_to_tell": 1}, "mean_difference": 0.18, "mean_absolute_difference_as_percent_of_the_mean_size": 12.4, "mean_absolute_difference_in_changes_between_members_as_percent_of_their_mean_size": null}, "rev-vdW-DF2 against r²SCAN+rVV10": {"on_each_member's_sign": {"agree": 2, "disagree": 0}, "on_each_pair's_order": {"agree": 0, "disagree": 0, "too_close_to_tell": 1}, "mean_difference": 0.2, "mean_absolute_difference_as_percent_of_the_mean_size": 13.7, "mean_absolute_difference_in_changes_between_members_as_percent_of_their_mean_size": null}, "PBE0-D3(BJ) against r²SCAN+rVV10": {"on_each_member's_sign": {"agree": 2, "disagree": 0}, "on_each_pair's_order": {"agree": 0, "disagree": 0, "too_close_to_tell": 1}, "mean_difference": 0.115, "mean_absolute_difference_as_percent_of_the_mean_size": 7.9, "mean_absolute_difference_in_changes_between_members_as_percent_of_their_mean_size": null}}}, {"quantity": "a typical top over the free gas, in eV", "methods_and_checks": ["Plane-wave PAW DFT in VASP 6.6.1, at Γ, in periodic amorphous cells with no surface, which a learned potential quenched or annealed and DFT relaxed. The learned potential PET-MAD searched the bonds, and r²SCAN+rVV10 repeated a few. The other methods are single points at its structures. A molecule H–Y splits across a bond M–X, to give M–Y and X–H. It reacts, with no second one to help it, and energies have no zero-point term. A top is a path's highest saddle, and its barrier counts from the lowest minimum found before it, inside the film. A lowest value is among the few bonds that DFT repeated, and a typical one is a mean over about three near the potential's median. Energies over the free gas include the strain of making room in a cell of fixed volume, which a surface would spare, and which can outweigh the bonds' own energies in a dense film or for a large molecule. At a metal, Y usually ends among several cations, of which M is only one and needn't be the nearest, so a film's different bonds can give much the same products. In a silicate X may have no second Si, so that the reaction there cuts no bridge between two Si. These reactions missed our thin check against measurements: the lowest energies of reaction were about 1.1 eV (530%) too low, the measured ones lay between our lowest and typical ones, and one of three orders was wrong. In small molecules all four functionals put such tops about 0.2 eV (15%) under CCSD(T)'s, so their agreement doesn't bound the error. A typical value is also unsure by about 0.2 eV (11 to 27%), from the choice of bonds. In films with a metal, a harder search moved values by up to 0.4 eV (about half their size), and a large molecule's typical ones by far more."], "members": [{"member": "H₂O", "note": "It's over 3 bonds. M and X stay bonded at 2 of them. A doubt at one of them: With the gas taken from the path's start, the film relaxes to a form 0.58 eV over its first, so energies over the bare film may be too high by as much, and the barrier off by as much. A doubt at one of them: The path's stretches weren't all joined by saddles' own descents, so it may have a further hump.", "r²SCAN+rVV10": 1.06, "r²SCAN": 1.27, "rev-vdW-DF2": 1.15, "PBE0-D3(BJ)": 1.16}, {"member": "HF", "note": "It's over 3 bonds. A doubt at one of them: The path's own end is only 0.14 eV under its top, so the way on to the products' lowest form may pass higher.", "r²SCAN+rVV10": 0.67, "r²SCAN": 0.85, "rev-vdW-DF2": 0.83, "PBE0-D3(BJ)": 0.87}], "agreement": {"margin": 0.1, "all methods": {"on_each_member's_sign": {"agree": 2, "disagree": 0}, "on_each_pair's_order": {"agree": 1, "disagree": 0}}, "r²SCAN against r²SCAN+rVV10": {"on_each_member's_sign": {"agree": 2, "disagree": 0}, "on_each_pair's_order": {"agree": 1, "disagree": 0}, "mean_difference": 0.195, "mean_absolute_difference_as_percent_of_the_mean_size": 22.5, "mean_absolute_difference_in_changes_between_members_as_percent_of_their_mean_size": 7.7}, "rev-vdW-DF2 against r²SCAN+rVV10": {"on_each_member's_sign": {"agree": 2, "disagree": 0}, "on_each_pair's_order": {"agree": 1, "disagree": 0}, "mean_difference": 0.125, "mean_absolute_difference_as_percent_of_the_mean_size": 14.5, "mean_absolute_difference_in_changes_between_members_as_percent_of_their_mean_size": 17.9}, "PBE0-D3(BJ) against r²SCAN+rVV10": {"on_each_member's_sign": {"agree": 2, "disagree": 0}, "on_each_pair's_order": {"agree": 1, "disagree": 0}, "mean_difference": 0.15, "mean_absolute_difference_as_percent_of_the_mean_size": 17.3, "mean_absolute_difference_in_changes_between_members_as_percent_of_their_mean_size": 25.6}}}, {"quantity": "a typical barrier, in eV", "methods_and_checks": ["Plane-wave PAW DFT in VASP 6.6.1, at Γ, in periodic amorphous cells with no surface, which a learned potential quenched or annealed and DFT relaxed. The learned potential PET-MAD searched the bonds, and r²SCAN+rVV10 repeated a few. The other methods are single points at its structures. A molecule H–Y splits across a bond M–X, to give M–Y and X–H. It reacts, with no second one to help it, and energies have no zero-point term. A top is a path's highest saddle, and its barrier counts from the lowest minimum found before it, inside the film. A lowest value is among the few bonds that DFT repeated, and a typical one is a mean over about three near the potential's median. Energies over the free gas include the strain of making room in a cell of fixed volume, which a surface would spare, and which can outweigh the bonds' own energies in a dense film or for a large molecule. At a metal, Y usually ends among several cations, of which M is only one and needn't be the nearest, so a film's different bonds can give much the same products. In a silicate X may have no second Si, so that the reaction there cuts no bridge between two Si. These reactions missed our thin check against measurements: the lowest energies of reaction were about 1.1 eV (530%) too low, the measured ones lay between our lowest and typical ones, and one of three orders was wrong. In small molecules all four functionals put such tops about 0.2 eV (15%) under CCSD(T)'s, so their agreement doesn't bound the error. A typical value is also unsure by about 0.2 eV (11 to 27%), from the choice of bonds. In films with a metal, a harder search moved values by up to 0.4 eV (about half their size), and a large molecule's typical ones by far more."], "members": [{"member": "H₂O", "note": "It's over 3 bonds. M and X stay bonded at 2 of them. A doubt at one of them: With the gas taken from the path's start, the film relaxes to a form 0.58 eV over its first, so energies over the bare film may be too high by as much, and the barrier off by as much. A doubt at one of them: The path's stretches weren't all joined by saddles' own descents, so it may have a further hump.", "r²SCAN+rVV10": 1.52, "r²SCAN": 1.52, "rev-vdW-DF2": 1.44, "PBE0-D3(BJ)": 1.52}, {"member": "HF", "note": "It's over 3 bonds. A doubt at one of them: The path's own end is only 0.14 eV under its top, so the way on to the products' lowest form may pass higher.", "r²SCAN+rVV10": 1.52, "r²SCAN": 1.54, "rev-vdW-DF2": 1.48, "PBE0-D3(BJ)": 1.58}], "agreement": {"margin": 0.1, "all methods": {"on_each_member's_sign": {"agree": 2, "disagree": 0}, "on_each_pair's_order": {"agree": 0, "disagree": 0, "too_close_to_tell": 1}}, "r²SCAN against r²SCAN+rVV10": {"on_each_member's_sign": {"agree": 2, "disagree": 0}, "on_each_pair's_order": {"agree": 0, "disagree": 0, "too_close_to_tell": 1}, "mean_difference": 0.01, "mean_absolute_difference_as_percent_of_the_mean_size": 0.7, "mean_absolute_difference_in_changes_between_members_as_percent_of_their_mean_size": null}, "rev-vdW-DF2 against r²SCAN+rVV10": {"on_each_member's_sign": {"agree": 2, "disagree": 0}, "on_each_pair's_order": {"agree": 0, "disagree": 0, "too_close_to_tell": 1}, "mean_difference": -0.06, "mean_absolute_difference_as_percent_of_the_mean_size": 3.9, "mean_absolute_difference_in_changes_between_members_as_percent_of_their_mean_size": null}, "PBE0-D3(BJ) against r²SCAN+rVV10": {"on_each_member's_sign": {"agree": 2, "disagree": 0}, "on_each_pair's_order": {"agree": 0, "disagree": 0, "too_close_to_tell": 1}, "mean_difference": 0.03, "mean_absolute_difference_as_percent_of_the_mean_size": 2.0, "mean_absolute_difference_in_changes_between_members_as_percent_of_their_mean_size": null}}}, {"quantity": "a typical energy of reaction, in eV", "methods_and_checks": ["Plane-wave PAW DFT in VASP 6.6.1, at Γ, in periodic amorphous cells with no surface, which a learned potential quenched or annealed and DFT relaxed. The learned potential PET-MAD searched the bonds, and r²SCAN+rVV10 repeated a few. The other methods are single points at its structures. A molecule H–Y splits across a bond M–X, to give M–Y and X–H. It reacts, with no second one to help it, and energies have no zero-point term. A top is a path's highest saddle, and its barrier counts from the lowest minimum found before it, inside the film. A lowest value is among the few bonds that DFT repeated, and a typical one is a mean over about three near the potential's median. Energies over the free gas include the strain of making room in a cell of fixed volume, which a surface would spare, and which can outweigh the bonds' own energies in a dense film or for a large molecule. At a metal, Y usually ends among several cations, of which M is only one and needn't be the nearest, so a film's different bonds can give much the same products. In a silicate X may have no second Si, so that the reaction there cuts no bridge between two Si. These reactions missed our thin check against measurements: the lowest energies of reaction were about 1.1 eV (530%) too low, the measured ones lay between our lowest and typical ones, and one of three orders was wrong. In small molecules all four functionals put such tops about 0.2 eV (15%) under CCSD(T)'s, so their agreement doesn't bound the error. A typical value is also unsure by about 0.2 eV (11 to 27%), from the choice of bonds. In films with a metal, a harder search moved values by up to 0.4 eV (about half their size), and a large molecule's typical ones by far more."], "members": [{"member": "H₂O", "note": "It's over 3 bonds. M and X stay bonded at 2 of them. A doubt at one of them: With the gas taken from the path's start, the film relaxes to a form 0.58 eV over its first, so energies over the bare film may be too high by as much, and the barrier off by as much.", "r²SCAN+rVV10": -0.02, "r²SCAN": 0.19, "rev-vdW-DF2": 0.16, "PBE0-D3(BJ)": 0.08}, {"member": "HF", "note": "It's over 3 bonds.", "r²SCAN+rVV10": -0.19, "r²SCAN": -0.01, "rev-vdW-DF2": -0.03, "PBE0-D3(BJ)": 0.02}], "agreement": {"margin": 0.1, "all methods": {"on_each_member's_sign": {"agree": 0, "disagree": 0, "too_close_to_tell": 2}, "on_each_pair's_order": {"agree": 0, "disagree": 0, "too_close_to_tell": 1}}, "r²SCAN against r²SCAN+rVV10": {"on_each_member's_sign": {"agree": 0, "disagree": 0, "too_close_to_tell": 2}, "on_each_pair's_order": {"agree": 1, "disagree": 0}, "mean_difference": 0.195, "mean_absolute_difference_as_percent_of_the_mean_size": 185.7, "mean_absolute_difference_in_changes_between_members_as_percent_of_their_mean_size": 17.6}, "rev-vdW-DF2 against r²SCAN+rVV10": {"on_each_member's_sign": {"agree": 0, "disagree": 0, "too_close_to_tell": 2}, "on_each_pair's_order": {"agree": 1, "disagree": 0}, "mean_difference": 0.17, "mean_absolute_difference_as_percent_of_the_mean_size": 161.9, "mean_absolute_difference_in_changes_between_members_as_percent_of_their_mean_size": 11.8}, "PBE0-D3(BJ) against r²SCAN+rVV10": {"on_each_member's_sign": {"agree": 0, "disagree": 0, "too_close_to_tell": 2}, "on_each_pair's_order": {"agree": 0, "disagree": 0, "too_close_to_tell": 1}, "mean_difference": 0.155, "mean_absolute_difference_as_percent_of_the_mean_size": 147.6, "mean_absolute_difference_in_changes_between_members_as_percent_of_their_mean_size": 64.7}}}]}